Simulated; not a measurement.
{"series": "ZnO with 2 Na on cation sites and 2 X on cation sites, in a cell of 48 formula units, stress-free", "what_changes": "the element X", "about": "These values are gathered from the members' own records, and the series may have further members that aren't given here. A pair of members is compared in the methods that have both. The methods disagree on it if two put it in opposite orders, each by more than any stated margin, and it's otherwise too close to tell if one is within that margin. Signs are counted likewise. A percentage is null where the mean size is within the margin. Agreement between methods doesn't show that they're right.", "quantities": [{"quantity": "the rock salt phase's energy over the wurtzite phase's, in meV per formula unit", "methods_and_checks": ["DFT, from structures that the learned potential PET-MAD proposed. Each semilocal functional has its own relaxations, and any other method is a single point on those of r²SCAN+rVV10. Rock salt's cations are always quasi-random. The nearest checks against measurements follow, for r²SCAN+rVV10. The dopant's share past which rock salt is lower than wurtzite, against where it first appears in films: 33% off on 4 values (mark 25%). This missed our marks. It's 49% against 35 to 40% in AlScN, 37% against 58% in ZnMgO, and 19% against 30% in AlCrN."], "members": [{"member": "B", "r²SCAN+rVV10": 149.0, "r²SCAN": 193.2, "PBEsol": 213.7, "LDA": 210.9, "HSE06": 244.1}, {"member": "Al", "r²SCAN+rVV10": 121.0, "r²SCAN": 174.1, "PBEsol": 186.1, "LDA": 173.5, "HSE06": 230.1}, {"member": "Ga", "r²SCAN+rVV10": 121.5, "r²SCAN": 175.6, "PBEsol": 191.5, "LDA": 179.2, "HSE06": 234.5}, {"member": "In", "r²SCAN+rVV10": 104.5, "r²SCAN": 158.6, "PBEsol": 178.0, "LDA": 165.6, "HSE06": 218.0}, {"member": "Sc", "r²SCAN+rVV10": 92.9, "r²SCAN": 146.8, "PBEsol": 165.1, "LDA": 150.4, "HSE06": 204.0}, {"member": "Y", "r²SCAN+rVV10": 101.1, "r²SCAN": 154.1, "PBEsol": 168.7, "LDA": 155.6, "HSE06": 210.3}], "agreement": {"margin": 2.0, "all methods": {"on_each_member's_sign": {"agree": 6, "disagree": 0}, "on_each_pair's_order": {"agree": 14, "disagree": 0, "too_close_to_tell": 1}}, "r²SCAN against r²SCAN+rVV10": {"on_each_member's_sign": {"agree": 6, "disagree": 0}, "on_each_pair's_order": {"agree": 14, "disagree": 0, "too_close_to_tell": 1}, "mean_difference": 52.1, "mean_absolute_difference_as_percent_of_the_mean_size": 45.3, "mean_absolute_difference_in_changes_between_members_as_percent_of_their_mean_size": 15.0}, "PBEsol against r²SCAN+rVV10": {"on_each_member's_sign": {"agree": 6, "disagree": 0}, "on_each_pair's_order": {"agree": 14, "disagree": 0, "too_close_to_tell": 1}, "mean_difference": 68.8, "mean_absolute_difference_as_percent_of_the_mean_size": 59.9, "mean_absolute_difference_in_changes_between_members_as_percent_of_their_mean_size": 18.9}, "LDA against r²SCAN+rVV10": {"on_each_member's_sign": {"agree": 6, "disagree": 0}, "on_each_pair's_order": {"agree": 14, "disagree": 0, "too_close_to_tell": 1}, "mean_difference": 57.5, "mean_absolute_difference_as_percent_of_the_mean_size": 50.0, "mean_absolute_difference_in_changes_between_members_as_percent_of_their_mean_size": 18.7}, "HSE06 against r²SCAN+rVV10": {"on_each_member's_sign": {"agree": 6, "disagree": 0}, "on_each_pair's_order": {"agree": 14, "disagree": 0, "too_close_to_tell": 1}, "mean_difference": 108.0, "mean_absolute_difference_as_percent_of_the_mean_size": 94.3, "mean_absolute_difference_in_changes_between_members_as_percent_of_their_mean_size": 29.5}}}, {"quantity": "the wurtzite phase's gap, in eV", "methods_and_checks": ["DFT, from structures that the learned potential PET-MAD proposed. Each semilocal functional has its own relaxations, and any other method is a single point on those of r²SCAN+rVV10. The gap counts a defect's level. The nearest checks against measurements follow. The HSE06 gap, against AlScN, AlBN, AlYN and ZnMgO films: 12% off on 13 values (mark 10%); the changes are 39% off; 7 of 8 go the right way. This missed our marks."], "members": [{"member": "B", "r²SCAN+rVV10": 1.23, "r²SCAN": 1.28, "PBEsol": 0.77, "LDA": 0.85, "HSE06": 2.56}, {"member": "Al", "r²SCAN+rVV10": 1.26, "r²SCAN": 1.31, "PBEsol": 0.78, "LDA": 0.87, "HSE06": 2.59}, {"member": "Ga", "r²SCAN+rVV10": 1.19, "r²SCAN": 1.23, "PBEsol": 0.71, "LDA": 0.8, "HSE06": 2.51}, {"member": "In", "r²SCAN+rVV10": 1.09, "r²SCAN": 1.13, "PBEsol": 0.62, "LDA": 0.69, "HSE06": 2.39}, {"member": "Sc", "r²SCAN+rVV10": 1.35, "r²SCAN": 1.39, "PBEsol": 0.87, "LDA": 0.96, "HSE06": 2.67}, {"member": "Y", "r²SCAN+rVV10": 1.33, "r²SCAN": 1.38, "PBEsol": 0.86, "LDA": 0.94, "HSE06": 2.65}], "agreement": {"margin": 0.03, "all methods": {"on_each_member's_sign": {"agree": 6, "disagree": 0}, "on_each_pair's_order": {"agree": 13, "disagree": 0, "too_close_to_tell": 2}}, "r²SCAN against r²SCAN+rVV10": {"on_each_member's_sign": {"agree": 6, "disagree": 0}, "on_each_pair's_order": {"agree": 13, "disagree": 0, "too_close_to_tell": 2}, "mean_difference": 0.045, "mean_absolute_difference_as_percent_of_the_mean_size": 3.6, "mean_absolute_difference_in_changes_between_members_as_percent_of_their_mean_size": 5.1}, "PBEsol against r²SCAN+rVV10": {"on_each_member's_sign": {"agree": 6, "disagree": 0}, "on_each_pair's_order": {"agree": 13, "disagree": 0, "too_close_to_tell": 2}, "mean_difference": -0.473, "mean_absolute_difference_as_percent_of_the_mean_size": 38.1, "mean_absolute_difference_in_changes_between_members_as_percent_of_their_mean_size": 8.0}, "LDA against r²SCAN+rVV10": {"on_each_member's_sign": {"agree": 6, "disagree": 0}, "on_each_pair's_order": {"agree": 13, "disagree": 0, "too_close_to_tell": 2}, "mean_difference": -0.39, "mean_absolute_difference_as_percent_of_the_mean_size": 31.4, "mean_absolute_difference_in_changes_between_members_as_percent_of_their_mean_size": 5.7}, "HSE06 against r²SCAN+rVV10": {"on_each_member's_sign": {"agree": 6, "disagree": 0}, "on_each_pair's_order": {"agree": 13, "disagree": 0, "too_close_to_tell": 2}, "mean_difference": 1.32, "mean_absolute_difference_as_percent_of_the_mean_size": 106.3, "mean_absolute_difference_in_changes_between_members_as_percent_of_their_mean_size": 10.3}}}, {"quantity": "the barrier to uniform reversal by the layered hexagonal structure, in meV per formula unit", "methods_and_checks": ["DFT, from structures that the learned potential PET-MAD proposed. Each semilocal functional has its own relaxations, and any other method is a single point on those of r²SCAN+rVV10. A barrier is its top over the starting state, so it leaves out the larger climb from any lower structure on the way. Barriers have no measured values. The nearest checks against measurements follow, for r²SCAN+rVV10. The steepest slope of a uniform reversal's energy against its polarisation, in stress-free cells, against alloy films' coercive fields: 4.0 times as large on 9 values (mark 50%). This missed our marks. In clamped AlScN it's 6 times. Films switch by nuclei and moving walls. That slope's relative changes, against those of coercive fields: the changes are 39% off; 12 of 14 go the right way. This met our marks."], "members": [{"member": "B", "r²SCAN+rVV10": 125.4, "r²SCAN": 132.1, "PBEsol": 137.8, "LDA": 143.7, "HSE06": 143.0}, {"member": "Al", "r²SCAN+rVV10": 95.5, "r²SCAN": 107.3, "PBEsol": 108.1, "LDA": 107.4, "HSE06": 120.4}, {"member": "Ga", "r²SCAN+rVV10": 94.7, "r²SCAN": 106.6, "PBEsol": 109.2, "LDA": 108.9, "HSE06": 120.5}, {"member": "In", "r²SCAN+rVV10": 84.4, "r²SCAN": 95.9, "PBEsol": 100.4, "LDA": 100.3, "HSE06": 109.3}, {"member": "Sc", "r²SCAN+rVV10": 78.2, "r²SCAN": 89.9, "PBEsol": 94.0, "LDA": 92.7, "HSE06": 102.6}, {"member": "Y", "r²SCAN+rVV10": 84.4, "r²SCAN": 95.2, "PBEsol": 97.5, "LDA": 97.7, "HSE06": 106.5}], "agreement": {"margin": 2.0, "all methods": {"on_each_member's_sign": {"agree": 6, "disagree": 0}, "on_each_pair's_order": {"agree": 13, "disagree": 0, "too_close_to_tell": 2}}, "r²SCAN against r²SCAN+rVV10": {"on_each_member's_sign": {"agree": 6, "disagree": 0}, "on_each_pair's_order": {"agree": 13, "disagree": 0, "too_close_to_tell": 2}, "mean_difference": 10.7, "mean_absolute_difference_as_percent_of_the_mean_size": 11.4, "mean_absolute_difference_in_changes_between_members_as_percent_of_their_mean_size": 10.4}, "PBEsol against r²SCAN+rVV10": {"on_each_member's_sign": {"agree": 6, "disagree": 0}, "on_each_pair's_order": {"agree": 13, "disagree": 0, "too_close_to_tell": 2}, "mean_difference": 14.1, "mean_absolute_difference_as_percent_of_the_mean_size": 15.0, "mean_absolute_difference_in_changes_between_members_as_percent_of_their_mean_size": 10.4}, "LDA against r²SCAN+rVV10": {"on_each_member's_sign": {"agree": 6, "disagree": 0}, "on_each_pair's_order": {"agree": 13, "disagree": 0, "too_close_to_tell": 2}, "mean_difference": 14.7, "mean_absolute_difference_as_percent_of_the_mean_size": 15.7, "mean_absolute_difference_in_changes_between_members_as_percent_of_their_mean_size": 14.3}, "HSE06 against r²SCAN+rVV10": {"on_each_member's_sign": {"agree": 6, "disagree": 0}, "on_each_pair's_order": {"agree": 13, "disagree": 0, "too_close_to_tell": 2}, "mean_difference": 23.3, "mean_absolute_difference_as_percent_of_the_mean_size": 24.8, "mean_absolute_difference_in_changes_between_members_as_percent_of_their_mean_size": 17.8}}}, {"quantity": "the barrier on the lowest free path found, in meV per formula unit", "methods_and_checks": ["DFT, from structures that the learned potential PET-MAD proposed. Each semilocal functional has its own relaxations, and any other method is a single point on those of r²SCAN+rVV10. A barrier is its top over the starting state, so it leaves out the larger climb from any lower structure on the way. On a free path the rows of atoms needn't reverse in step, so its barrier depends on the cell's size. The main method is r²SCAN+rVV10. The other methods have only the saddle that is highest in the main one. Barriers have no measured values. The nearest checks against measurements follow, for r²SCAN+rVV10. The steepest slope of a uniform reversal's energy against its polarisation, in stress-free cells, against alloy films' coercive fields: 4.0 times as large on 9 values (mark 50%). This missed our marks. In clamped AlScN it's 6 times. Films switch by nuclei and moving walls. That slope's relative changes, against those of coercive fields: the changes are 39% off; 12 of 14 go the right way. This met our marks."], "members": [{"member": "B", "r²SCAN+rVV10": 56.6, "r²SCAN": 52.3, "PBEsol": 50.4, "LDA": 56.8, "HSE06": 47.2}, {"member": "Al", "r²SCAN+rVV10": 58.4, "r²SCAN": 53.5, "PBEsol": 50.6, "LDA": 57.4, "HSE06": 47.5}, {"member": "Ga", "r²SCAN+rVV10": 59.1, "r²SCAN": 54.5, "PBEsol": 52.6, "LDA": 59.2, "HSE06": 49.0}, {"member": "In", "r²SCAN+rVV10": 58.5, "r²SCAN": 54.3, "PBEsol": 52.5, "LDA": 58.6, "HSE06": 49.5}, {"member": "Sc", "r²SCAN+rVV10": 61.1, "r²SCAN": 57.0, "PBEsol": 55.2, "LDA": 61.9, "HSE06": 52.5}, {"member": "Y", "r²SCAN+rVV10": 59.0, "r²SCAN": 54.5, "PBEsol": 52.7, "LDA": 59.5, "HSE06": 49.6}], "agreement": {"margin": 2.0, "all methods": {"on_each_member's_sign": {"agree": 6, "disagree": 0}, "on_each_pair's_order": {"agree": 5, "disagree": 0, "too_close_to_tell": 10}}, "r²SCAN against r²SCAN+rVV10": {"on_each_member's_sign": {"agree": 6, "disagree": 0}, "on_each_pair's_order": {"agree": 6, "disagree": 0, "too_close_to_tell": 9}, "mean_difference": -4.43, "mean_absolute_difference_as_percent_of_the_mean_size": 7.5, "mean_absolute_difference_in_changes_between_members_as_percent_of_their_mean_size": null}, "PBEsol against r²SCAN+rVV10": {"on_each_member's_sign": {"agree": 6, "disagree": 0}, "on_each_pair's_order": {"agree": 6, "disagree": 0, "too_close_to_tell": 9}, "mean_difference": -6.45, "mean_absolute_difference_as_percent_of_the_mean_size": 11.0, "mean_absolute_difference_in_changes_between_members_as_percent_of_their_mean_size": null}, "LDA against r²SCAN+rVV10": {"on_each_member's_sign": {"agree": 6, "disagree": 0}, "on_each_pair's_order": {"agree": 6, "disagree": 0, "too_close_to_tell": 9}, "mean_difference": 0.117, "mean_absolute_difference_as_percent_of_the_mean_size": 0.8, "mean_absolute_difference_in_changes_between_members_as_percent_of_their_mean_size": null}, "HSE06 against r²SCAN+rVV10": {"on_each_member's_sign": {"agree": 6, "disagree": 0}, "on_each_pair's_order": {"agree": 5, "disagree": 0, "too_close_to_tell": 10}, "mean_difference": -9.57, "mean_absolute_difference_as_percent_of_the_mean_size": 16.3, "mean_absolute_difference_in_changes_between_members_as_percent_of_their_mean_size": null}}}, {"quantity": "the polarisation that reverses by the layered hexagonal structure, in μC/cm²", "methods_and_checks": ["DFT, from structures that the learned potential PET-MAD proposed. Each semilocal functional has its own relaxations, and any other method is a single point on those of r²SCAN+rVV10. The nearest checks against measurements follow, for r²SCAN+rVV10. The polarisation, against the remanent one of AlScN, AlBN, AlYN, AlGdN, GaScN and ZnMgO films: 7% off on 15 values (mark 10%); the changes are 37% off; 6 of 6 go the right way. This met our marks."], "members": [{"member": "B", "r²SCAN+rVV10": 87.4, "r²SCAN": 86.8, "PBEsol": 87.5, "LDA": 90.1}, {"member": "Al", "r²SCAN+rVV10": 85.1, "r²SCAN": 84.6, "PBEsol": 85.2, "LDA": 87.8}, {"member": "Ga", "r²SCAN+rVV10": 84.7, "r²SCAN": 84.2, "PBEsol": 84.8, "LDA": 87.4}, {"member": "In", "r²SCAN+rVV10": 82.9, "r²SCAN": 82.3, "PBEsol": 83.2, "LDA": 85.6}, {"member": "Sc", "r²SCAN+rVV10": 82.8, "r²SCAN": 82.4, "PBEsol": 83.3, "LDA": 85.8}, {"member": "Y", "r²SCAN+rVV10": 80.0, "r²SCAN": 79.7, "PBEsol": 80.9, "LDA": 83.0}], "agreement": {"margin": 0.3, "all methods": {"on_each_member's_sign": {"agree": 6, "disagree": 0}, "on_each_pair's_order": {"agree": 14, "disagree": 0, "too_close_to_tell": 1}}, "r²SCAN against r²SCAN+rVV10": {"on_each_member's_sign": {"agree": 6, "disagree": 0}, "on_each_pair's_order": {"agree": 14, "disagree": 0, "too_close_to_tell": 1}, "mean_difference": -0.483, "mean_absolute_difference_as_percent_of_the_mean_size": 0.6, "mean_absolute_difference_in_changes_between_members_as_percent_of_their_mean_size": 4.6}, "PBEsol against r²SCAN+rVV10": {"on_each_member's_sign": {"agree": 6, "disagree": 0}, "on_each_pair's_order": {"agree": 14, "disagree": 0, "too_close_to_tell": 1}, "mean_difference": 0.333, "mean_absolute_difference_as_percent_of_the_mean_size": 0.4, "mean_absolute_difference_in_changes_between_members_as_percent_of_their_mean_size": 11.8}, "LDA against r²SCAN+rVV10": {"on_each_member's_sign": {"agree": 6, "disagree": 0}, "on_each_pair's_order": {"agree": 14, "disagree": 0, "too_close_to_tell": 1}, "mean_difference": 2.8, "mean_absolute_difference_as_percent_of_the_mean_size": 3.3, "mean_absolute_difference_in_changes_between_members_as_percent_of_their_mean_size": 5.3}}}]}